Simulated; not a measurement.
{"formula": "Ag14InBi", "space_group": "P4/mmm", "property": "optical response and colour of a metal", "method": {"name": "r²SCAN", "program": "dft", "known_error": "In our tests on 21 metals, its reflectance near 633 nm missed the measured one by 4 percentage points in the median, but by 19 to 28 in copper, TiN and AuAl₂, and in an earlier test by 38 in VN."}, "notes": ["The spectrum is that of independent particles, without local fields or spin–orbit coupling. The free electrons' damping isn't calculated, but taken as 0.1 eV. The transitions between bands are smeared by 0.1 eV, and their lifetimes, which would smooth peaks and dips, are left out.", "A reflectance is a flat surface's at normal incidence, and the colour is that of its mirror reflection in daylight. They and ε are means over polarisations. The film is free-standing and has that mean ε, and the sunlight is AM1.5G. The sphere is far smaller than the wavelength, and a value for a range is a mean over photon energy.", "r²SCAN puts the filled d bands of Ag too high, so any transitions from them begin too low, in a true metal by some tenths of an eV.", "The lowest plasmon is taken as the first energy at which ε₁ rises through zero with an ε₂ under 2, or under 5 if that zero is sharp."], "structure": {"cell": {"a": 6.003, "c": 8.162}, "sites": [["Ag", "1a", 0, 0, 0], ["Ag", "1c", 0.5, 0.5, 0], ["Ag", "2e", 0, 0.5, 0.5], ["Ag", "2f", 0, 0.5, 0], ["Ag", "8r", 0.2458, 0.2458, 0.2393], ["In", "1b", 0, 0, 0.5], ["Bi", "1d", 0.5, 0.5, 0.5]], "relaxed_in": "r²SCAN", "starting_structure": "a calculated one from the Alexandria database"}, "values": {"unscreened_plasma_energy_of_free_electrons_eV": 6.2, "least_unscreened_plasma_energy_over_polarisations_eV": 5.84, "polarisation_of_plasmon_and_onset": "none, as they are those of the mean ε", "lowest_plasmon_eV": null, "interband_onset_eV": null, "reflectance_percent": {"450 nm": 67, "550 nm": 82, "633 nm": 81, "650 nm": 82}, "permittivity_at_633_nm": {"ε1": -19, "ε2": 11}, "interband_ε2": {"0.5 eV": 118, "0.75 eV": 50, "1 eV": 33, "1.25 eV": 22, "1.5 eV": 18, "2 eV": 9.8, "3 eV": 5.3, "5 eV": 4.0}, "plasmonic_quality_−ε1/ε2_at_633_nm": 1.8, "colour_CIELAB": {"L*": 92, "a*": -4, "b*": 10, "C*": 11}, "sunlight_absorbed_by_an_opaque_piece_percent": 19, "daylight_through_a_10_nm_film_percent": 36, "width_of_hyperbolic_range_eV": 0.0, "absorption_of_a_small_sphere_in_water_um2_per_um3": {"400 to 700 nm": 23, "700 to 1350 nm": 2.2}, "mean_interband_ε2_from_800_to_2500_nm": 41}, "ground_state": {"method": "r²SCAN", "program": "dft", "energy_above_hull_meV_per_atom": 43, "magnetic_order": "none"}, "notes_on_the_results": {"notes": ["The free electrons' plasma energy is 6.20 eV (6.4 across c and 5.8 along c). The mean ε₁ first rises through zero at 7.35 eV, but with an ε₂ of 2.2 that is too damped to count as a plasmon. With such a loss a zero counts only if its width is under a fifth of its energy, and this one's width is 6.13 eV. The mean ε has no plasmon up to 22 eV.", "The mean ε₂ of the transitions between bands is already over 1 at 0.3 eV, the lowest energy that is looked at, so no onset is given.", "The absorption of a small sphere of it in water has no strong, clear peak between 0.5 and 5 eV, but rises to 104 μm² per μm³ by 5 eV. The sphere's plasmon needs ε₁ near −3.5 and a small ε₂.", "From 7.31 eV to 7.37 eV, ε₁ is negative for one polarisation and positive for another. But to count as hyperbolic it has to be larger in size than ε₂ in both, and no such range is 0.05 eV wide. Within that stretch it comes nearest at 7.34 eV, where ε is −0.03 + 2.3i across c and 0.03 + 2.0i along c."]}, "run_times": {"this_property": ["r²SCAN single point with independent-particle optics (16 atoms, 200 k-points, 100-point k-mesh for the optics, 235 bands, k·p interpolation between the k-points): 3.2 min on 4 vCPUs (Intel Xeon)."]}}